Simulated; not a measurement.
{"formula": "Cu6AuZn2", "space_group": "C2/m", "property": "Mössbauer parameters", "of": {"nucleus": "197Au"}, "method": {"name": "r²SCAN", "program": "dft", "known_error": "Those of linear gold(I) were 11 to 38% too small, and those of square-planar gold(III) up to 1.9 mm/s off, most of all where the measured one is near zero."}, "notes": ["Spin–orbit coupling is left out, which can move the gradients at and beside Au. In our tests it moved some heavy elements' by next to nothing, and Bi's in Bi₂Se₃ by over half.", "The line was fitted to shifts from −1.47 to +2.45 mm/s, so one outside that range may be further off."], "structure": {"cell": {"a": 8.277, "b": 3.664, "c": 7.899, "beta": 108.61}, "sites": [["Cu", "4i", 0.0024, 0, 0.3424], ["Cu", "4i", 0.3361, 0, 0.1238], ["Cu", "4i", 0.3369, 0, 0.4486], ["Au", "2a", 0, 0, 0], ["Zn", "4i", 0.324, 0, 0.7642]], "relaxed_in": "r²SCAN", "starting_structure": "a calculated one from the Alexandria database"}, "values": {"sites": {"Au": {"isomer_shift_mm_per_s": null, "quadrupole_splitting_mm_per_s": -0.96, "Vzz_1e21_V_per_m2": -8.38, "asymmetry": 0.71, "Vzz_axis": "at 42° to its shortest bond (to Cu)"}}}, "ground_state": {"method": "r²SCAN", "program": "dft", "energy_above_hull_meV_per_atom": 11, "magnetic_order": "none"}, "notes_on_the_results": {"notes": ["The parameters are for atoms at rest. Velocities are for the γ ray of 77.3 keV. The splitting has the sign of eQVzz, for the ground level's tabulated quadrupole moment Q of +547 mb (Stone, IAEA, INDC(NDS)-0833, 2021).", "At Au the isomer shift comes out as +3.01 mm/s.", "By Löwdin's projections in the DFT code, Au's d orbitals hold 9.76 electrons, and dxy + dx²−y² − (dxz + dyz)/2 − dz² is 0.00, with z along the axis of Vzz. These counts move charge from anions to cations, so they compare only between sites with like neighbours, and to about 0.03 electron. A positive imbalance makes Vzz more positive, but uneven p orbitals, which aren't counted, often outweigh it.", "The isomer shift is against a source in Pt, from the density at the nucleus by a straight line that is fitted to the measured shifts of 12 sites. It misses those by nearly a fifth of their range, so the shift isn't given as a value."]}, "run_times": {"this_property": ["r²SCAN single point with electric field gradients (9 atoms, 3,888 k-points): 40 s on 16 vCPUs (Intel Xeon).", "r²SCAN single point with electric field gradients on a coarser k-mesh as a check (9 atoms, 1,728 k-points): 2.6 min on 4 vCPUs (Intel Xeon).", "r²SCAN single point (9 atoms, 800 k-points): 23 s on 16 vCPUs (AMD EPYC).", "Together these used 27 vCPU-minutes."]}}